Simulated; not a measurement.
{"formula": "Ce2Fe2O5S2", "space_group": "I4/mmm", "property": "magnetocrystalline anisotropy and orbital moments", "method": {"name": "r²SCAN with spin–orbit coupling, in the projected form, by second variation", "program": "dft", "known_error": "On insulators with first-row d³ or high-spin d⁵ ions in our tests, it missed the measured anisotropy by up to 0.35 meV per magnetic atom. On eight of those in the DFT code, second variation missed by up to 0.13 meV, which was half of that crystal's measured value, and gave the wrong sign for one with a tiny anisotropy. r²SCAN has no unique form for spins that can tilt. On 60 random magnets with small cells, in the DFT code but with older PAW data and coarser k-meshes, the spin–orbit part in its multicollinear form, which we trust less, differed from the projected form's by a median of 21%, and had the other sign for 6. In the projected form, second variation came within 10% of self-consistent runs for 56 of the 58 of those that had both."}, "notes": ["None of the insulators with first-row d³ or high-spin d⁵ ions that we set against measurement had a measured anisotropy over 0.3 meV per magnetic atom. Where the calculated one was larger, PBE and r²SCAN have differed by as much as a factor of two or three.", "The anisotropy is for 0 K, and includes the dipolar energy. We haven't tested the orbital moments against measurements.", "The remaining notes are on the crystal's structure and ground state.", "r²SCAN can choose the wrong magnetic order, or give one to a crystal that really has none."], "caution": "The crystal's structure or ground state is in some doubt; see the notes after the results.", "structure": {"cell": {"a": 3.822, "c": 23.29}, "sites": [["Ce", "4e", 0, 0, 0.3388], ["Fe", "4e", 0, 0, 0.0755], ["O", "2a", 0, 0, 0], ["O", "8g", 0, 0.5, 0.1042], ["S", "4e", 0, 0, 0.2102]], "relaxed_in": "r²SCAN", "starting_structure": "a calculated one from the Alexandria database"}, "values": {"anisotropy_constant_MJ_per_m3": -0.72, "anisotropy_energy_meV_per_magnetic_atom": -0.38, "easy_plane_at_right_angles_to": "c", "direction_is_clear_of_the_known_error": true, "orbital_moments_μB": {"spins along c": {"Fe": 0.013}, "spins along [1 −1 0]": {"Fe": 0.017}}}, "ground_state": {"method": "r²SCAN", "program": "dft", "energy_above_hull_meV_per_atom": 130, "magnetic_order": "antiferromagnetic"}, "notes_on_the_results": {"notes": ["In the calculated order, spins are opposed in all of the Fe–Fe pairs at 3.52 Å and in all at 3.82 Å. The real crystal's pattern can be another.", "Spin–orbit coupling is added to the collinear state by second variation. In r²SCAN the spin moments within atomic spheres are Fe ±3.48 μB. Without spin–orbit coupling, and on a rough k-mesh, the gap is about 0.7 eV.", "The spins lie in the plane at right angles to c. Along c they cost 0.384 meV per magnetic atom more, so K = −0.72 MJ/m³. The order has less symmetry than the crystal, and this is for the domain whose spins are reversed by the shortest step along [1 −1 1] and kept by that along [111].", "In meV per magnetic atom, the energy along [1 −1 0] less that along c is made of −0.391 from spin–orbit coupling in second variation and +0.007 from the dipolar fields between the atoms (without a sample's shape). Half the change in each element's spin–orbit energy is Ce −0.052, Fe −0.318, O −0.018, S +0.002. That splits what two elements cause together equally between them, and would add up to the first part if second order were exact.", "Orbital moments are means over a site's atoms, projected on orthogonalised (Löwdin) atomic orbitals, in second variation, and positive where parallel to the atom's spin.", "The dipolar part is summed over the spin density of the run without spin–orbit coupling. It leaves out each atom's field on itself, taking an atom to be all the points that lie nearest to it. With touching spheres as the atoms, it would be −0.005 meV per magnetic atom, in place of +0.007.", "In its projected form, r²SCAN sees the spin density only along the direction that is being tested, so a tilt of the spins away from that direction has no exchange field.", "The finest k-mesh has 480 points, with a smearing of 0.05 eV. The directions are compared by their free energies at that smearing. The PAW data and the cutoff, of 594 eV, are the defaults of the DFT code.", "The remaining notes are on the crystal's structure and ground state.", "Without a U, the gap in r²SCAN of a compound with moments on an open d shell can be several times too narrow."]}, "run_times": {"this_property": ["r²SCAN single point (22 atoms, 60 k-points, spin-polarised): 40 s on 4 vCPUs (Intel Xeon).", "NumPy and SciPy, dipolar sum over the spin density: 16 s on 4 vCPUs (Intel Xeon).", "r²SCAN single point with force-theorem magnetic anisotropy, continued from the converged state, 2 runs (22 atoms, 60 k-points, spin-polarised): 2.2 min and 7.0 min (480-point k-mesh for the non-self-consistent bands) on 4 vCPUs (Intel Xeon).", "Together these used 41 vCPU-minutes."]}}